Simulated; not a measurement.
{"property": "how strain changes a hop's barrier", "host": "wurtzite ZnO", "formula": "ZnO", "defect": "an interstitial Ni", "symbol": "Ni_i", "method": "Plane-wave PAW DFT, in a supercell of 140 sites with one k-point away from Γ, Gaussian smearing of 0.01 eV and no symmetry, at 0 K and without vibrations, dispersion or spin–orbit coupling. The starts are the lowest form and the highest saddle of the lowest path for long-range travel that a search with elastic bands had found in r²SCAN, without strain and with an older build. r²SCAN relaxed the atoms to 0.005 eV/Å without strain, and to 0.01 at each strain of the series. The saddle, to twice those forces, came from a minimum-mode search that tested its curvature and order once but not its ends, and was mostly followed by relaxations across that mode and our own Newton steps along it. HSE06 and PBEsol each moved the atoms again, without strain. Each method has its own lattice and elastic constants, and its cutoff's middle is 570 eV in r²SCAN, 510 eV in HSE06 and 510 eV in PBEsol. Each relaxed cell was searched for lower electronic states, with an open shell's net spin held. A strained one starts from the unstrained structure and magnetic order, so another form may come lower under strain. Dipoles come from the stress less the perfect supercell's, averaged over the defect's own symmetry. Charged formation energies have Kumagai and Oba's correction, with r²SCAN's static permittivity and its slope in the strain. Their dipoles take the band edge's own slope, in place of the program's estimated offset. A barrier is a plain difference of energies.", "known_error": "This kind missed its check against measurements. The main methods missed five measured migration volumes, all small, by 93% of their mean size on average. Only one was in a host with a gap, germanium, where r²SCAN has the right sign but over twice the size. No saddle's anisotropy was checked. A migration volume can depend on the supercell's size, mostly in oxides and Ge. In r²SCAN a larger supercell changed 13 of 77 migration volumes by over 10% and 0.5 Å³, with a median of 19% among those. Ten of them were among the 32 in oxides, and two among the five in Ge.", "definitions": "Strain and stress are positive in tension. The conventional cell's a lies along x and its b in the plane of x and y, and tensors are listed as xx, yy, zz, yz, xz and xy. The elastic dipole is minus the formation energy's slope in the strain, with the atoms' chemical potentials fixed. The relaxation volume is that energy's slope in the pressure, where 1 Å³ is 6.24 meV/GPa. It's the crystal's change of volume at a fixed number of sites. An atom's listed neighbours are only its nearest, and may leave out bonds that are over about a tenth longer. A charged defect's values depend on where its electrons go, and have the Fermi level tied to the valence band's top unless they name the conduction band. Where a strain splits either edge, dipoles and slopes take its mean. The barrier is the saddle's energy over the lowest form's, which needn't lie beside it, and leaves out the defect's formation. The migration dipole is the saddle's less the mean over the lowest form's orientations, and a positive migration volume means that pressure raises the barrier. Under biaxial strain the crystal is a film on the named plane with a free face, and under uniaxial stress a bar along the named direction with free sides, both by linear elasticity. Slopes are for the printed orientation under each equivalent plane or direction. The series takes at each sign the one that lowers the energy most, as if the defect could turn, and does so for the form and the saddle separately, so it gives the easiest copy of this hop, which needn't be enough for long-range travel. The barrier's slopes hold only while a strain splits the lowest form's orientations by less than kT.", "notes": ["Another path's top lay within 0.15 eV of this saddle, and could come lower under strain.", "This charge needn't be the stable one at a given Fermi level.", "Without strain, one such path runs only within one plane, or any equivalent one, and the search found none as low that spreads further.", "All the methods share a supercell and k-point that needn't have the host's symmetry. Where an unpaired electron has nearly equal orbitals to choose from, that can pick one or turn the dipole.", "In PBEsol the program doubted the state or energy of the saddle (changed_orbitals)."], "host_crystal": {"space_group": "P6_3mc", "a_b_c_Å": {"r²SCAN": [3.236, 3.236, 5.211], "HSE06": [3.249, 3.249, 5.221], "PBEsol": [3.23, 3.23, 5.213]}, "volume_per_atom_Å3": {"r²SCAN": 11.81, "HSE06": 11.94, "PBEsol": 11.77}, "bulk_modulus_GPa": {"r²SCAN": 150, "HSE06": 145, "PBEsol": 145}, "elastic_constants_in_r²SCAN_GPa": {"C11": 210, "C12": 130, "C13": 113, "C33": 222, "C44": 38, "C66": 40}, "band_gap_eV": {"r²SCAN": 1.26, "HSE06": 2.52, "PBEsol": 0.72}, "gap_under_pressure_meV_per_GPa": {"r²SCAN": 10.3, "HSE06": 16.1, "PBEsol": 9.9}}, "lowest_form": {"charge": 2, "net_spin_μB": 2, "structure_in_r²SCAN": {"point_group_within_0.04_Å": "3m", "in_words": "One Ni lies between the sites, with 6 O at 2.07 to 2.20 Å and 3 Zn at 2.38 Å. The host's other largest moves are Zn by 0.36 Å, Zn by 0.36 Å and Zn by 0.36 Å. The largest moments, in μB, are 1.58 on Ni.", "nearest_atoms_Å": ["Ni 0.00 0.00 0.00", "O 1.53 -0.89 1.09", "O 0.00 1.76 1.09", "O -1.53 -0.88 1.08", "O 0.00 -1.75 -1.32", "O 1.52 0.88 -1.32", "O -1.52 0.88 -1.33", "Zn 0.00 2.18 -0.96", "Zn 1.89 -1.09 -0.97", "Zn -1.89 -1.09 -0.97"]}, "Bader_charges_and_volumes_in_r²SCAN": "Ni +1.15 e and 8.4 Å³; the perfect host's O -1.29 e and 13.1 Å³; the perfect host's Zn +1.29 e and 10.5 Å³", "elastic_dipole_eV": {"r²SCAN": [13.1, 13.1, 8.2, 0.0, 0.0, 0.0], "HSE06": [12.5, 12.5, 7.0, 0.0, 0.0, 0.0], "PBEsol": [12.6, 12.6, 7.8, 0.0, 0.0, 0.0]}, "relaxation_volume_Å3": {"r²SCAN": 12.2, "HSE06": 11.7, "PBEsol": 12.1}, "relaxation_volume_with_the_Fermi_level_at_the_conduction_band_Å3": {"r²SCAN": 15.5, "HSE06": 16.8, "PBEsol": 15.3}}, "saddle": {"charge": 2, "net_spin_μB": 2, "structure_in_r²SCAN": {"point_group_within_0.04_Å": "1", "in_words": "One Ni lies between the sites, with 2 O at 1.78 to 1.86 Å, 1 O at 2.06 Å and 2 Zn at 2.42 to 2.57 Å. One Zn lies between the sites, with 2 O at 1.86 to 1.91 Å, 1 O at 2.16 Å, 1 Ni at 2.42 Å and 1 Zn at 2.60 Å. A site of Zn, which in the perfect crystal has 4 neighbours at a mean 1.97 Å, is empty, with 3 O at 1.97 to 2.18 Å and 1 O at 2.37 Å from its middle. The host's other largest moves are Zn by 0.45 Å and O by 0.42 Å. The largest moments, in μB, are 1.54 on Ni, 0.15 on O and 0.10 on O.", "nearest_atoms_Å": ["Zn 0.61 -0.71 0.75", "Ni -0.39 0.74 -0.91", "O -2.13 1.08 -0.72", "O 1.42 0.83 -0.51", "O -0.14 -0.07 2.33", "O -0.12 -1.99 -0.46", "O -0.26 0.08 -2.86", "Zn -2.11 1.03 -2.79", "Zn 1.51 -3.05 0.08"]}, "Bader_charges_and_volumes_in_r²SCAN": "Ni +1.06 e and 11.4 Å³; Zn +1.20 e and 10.1 Å³", "elastic_dipole_eV": {"r²SCAN": [19.3, 17.4, 14.5, -0.8, 0.3, -0.9], "HSE06": [19.1, 16.5, 13.4, -0.9, 0.2, -1.0], "PBEsol": [16.5, 16.6, 13.9, -0.5, 0.3, -1.2]}, "relaxation_volume_Å3": {"r²SCAN": 18.1, "HSE06": 18.0, "PBEsol": 17.2}, "relaxation_volume_with_the_Fermi_level_at_the_conduction_band_Å3": {"r²SCAN": 21.4, "HSE06": 23.1, "PBEsol": 20.4}}, "hop": {"largest_moves_between_its_ends": "Ni by (-0.2, -1.7, 0.9) Å and Zn by (1.3, -0.6, 0.8) Å", "barrier_eV": {"r²SCAN": 1.15, "HSE06": 1.17, "PBEsol": 0.82}, "migration_dipole_eV": {"r²SCAN": [6.2, 4.4, 6.3, -0.8, 0.3, -0.9], "HSE06": [6.6, 4.0, 6.5, -0.9, 0.2, -1.0], "PBEsol": [3.9, 4.0, 6.1, -0.5, 0.3, -1.2]}, "migration_volume_Å3": {"r²SCAN": 6.0, "HSE06": 6.3, "PBEsol": 5.2}, "slopes_of_the_barrier": {"meV_per_%_of_biaxial_strain": {"(0 0 1)": {"r²SCAN": -41, "HSE06": -44, "PBEsol": -18}}, "meV_per_%_of_strain_under_uniaxial_stress": {"[1 0 0]": {"r²SCAN": -24, "HSE06": -32, "PBEsol": -4}, "[1 1 0]": {"r²SCAN": 8, "HSE06": 10, "PBEsol": 10}, "[0 1 0]": {"r²SCAN": -16, "HSE06": -16, "PBEsol": -20}}}, "classical_rates_with_an_assumed_prefactor_of_1e13_per_s": {"at_400_°C": {"log10_of_hops_per_s": {"r²SCAN": 4.4, "HSE06": 4.2, "PBEsol": 6.9}, "factor_at_1_GPa_of_pressure": {"r²SCAN": 0.52, "HSE06": 0.51, "PBEsol": 0.57}, "range_of_the_methods_in_decades": 2.7}}}, "agreement_of_the_methods": "Each of the defect's volumes and slopes has 3 methods. Of the 9 that aren't close to zero, they agree on every sign, and their range is a median 18% of the largest size.", "series_in_r²SCAN": {"hydrostatic_pressure": {"volume_change_%": [-1.5, 0.0, 1.5], "pressure_GPa": [2.33, 0.0, -2.17], "lowest_form": {"mean_distance_from_Ni_to_its_6_nearest_O_Å": [2.122, 2.134, 2.146]}, "saddle": {"mean_distance_from_Ni_to_its_2_nearest_O_Å": [1.814, 1.819, 1.824]}, "barrier_eV": [1.231, 1.147, 1.062]}, "biaxial_strain_on_(0 0 1)": {"strain_%": [-2.0, -1.0, 0.0, 1.0, 2.0], "stress_GPa": [-4.6, -2.27, 0.0, 2.19, 4.27], "volume_change_per_unit_strain": 0.98, "lowest_form": {"mean_distance_from_Ni_to_its_6_nearest_O_Å": [2.12, 2.127, 2.134, 2.141, 2.148]}, "saddle": {"mean_distance_from_Ni_to_its_2_nearest_O_Å": [1.809, 1.814, 1.819, 1.826, 1.832]}, "barrier_eV": [1.219, 1.186, 1.147, 1.104, 1.057]}, "uniaxial_stress_along_[1 0 0]_unless_another_is_named": {"strain_%": [-1.0, 0.0, 1.0], "stress_GPa": [-1.21, 0.0, 1.18], "volume_change_per_unit_strain": 0.26, "lowest_form": {"mean_distance_from_Ni_to_its_6_nearest_O_Å": [2.133, 2.134, 2.136]}, "saddle": {"direction": ["[1 1 0]", null, "[1 0 0]"], "mean_distance_from_Ni_to_its_2_nearest_O_Å": [1.82, 1.819, 1.825]}, "barrier_eV": [1.137, 1.147, 1.123]}}, "run_times": ["r²SCAN relaxation and search for lower states of the perfect supercell, in the DFT code (140 atoms): 112 s on 8 vCPUs (AMD EPYC).", "r²SCAN relaxation and search for lower states, in the DFT code (141 atoms): 375 s on 8 vCPUs (Intel Xeon).", "r²SCAN relaxations and searches for lower states under strain of the perfect supercell, in the DFT code, 4 runs (140 atoms): 156 to 310 s each on 8 vCPUs (AMD EPYC).", "r²SCAN relaxations and searches for lower states under strain, in the DFT code (141 atoms): 5,814 s on 8 vCPUs (Intel Xeon).", "r²SCAN saddle search and search for lower states, in the DFT code (141 atoms): 2,996 s on 8 vCPUs (Intel Xeon).", "r²SCAN saddle searches and searches for lower states under strain, in the DFT code (141 atoms): 11,506 s on 8 vCPUs (Intel Xeon).", "HSE06 relaxation and search for lower states of the perfect supercell, in the DFT code (140 atoms): 24 s on one H200.", "HSE06 relaxation and search for lower states, in the DFT code (141 atoms): 27 s on one H100.", "HSE06 saddle search and search for lower states, in the DFT code (141 atoms): 316 s on one H100.", "PBEsol relaxation and search for lower states of the perfect supercell, in the DFT code (140 atoms): 54 s on 8 vCPUs (AMD EPYC).", "PBEsol relaxation and search for lower states, in the DFT code (141 atoms): 219 s on 8 vCPUs (Intel Xeon).", "PBEsol saddle search and search for lower states, in the DFT code (141 atoms): 7,573 s on 8 vCPUs (Intel Xeon)."]}